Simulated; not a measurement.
{"formula": "Sr2Ir3AgSb4", "space_group": "P-4m2", "property": "electric field gradients and quadrupole couplings", "method": {"name": "r²SCAN", "program": "dft", "known_error": "These runs use's own PAW data, which differ from the ground state's."}, "notes": ["The gradients are for atoms at rest. Vzz is the tensor's principal value of largest size. A coupling is the size of eQVzz/h, for the isotope's tabulated quadrupole moment Q (Stone, IAEA, INDC(NDS)-0833, 2021). A site's number counts its element's sites in the structure's order.", "Spin–orbit coupling is left out, which can move the gradients at and beside Ir and Sb. In our tests it moved some heavy elements' by next to nothing, and Bi's in Bi₂Se₃ by over half."], "caution": "Some of these results are doubtful; see the notes after them.", "structure": {"cell": {"a": 4.669, "c": 10.526}, "sites": [["Sr", "2g", 0, 0.5, 0.2509], ["Ir", "1a", 0, 0, 0], ["Ir", "2g", 0, 0.5, 0.6159], ["Ag", "1b", 0.5, 0.5, 0], ["Sb", "1c", 0.5, 0.5, 0.5], ["Sb", "1d", 0, 0, 0.5], ["Sb", "2g", 0, 0.5, 0.8643]], "relaxed_in": "r²SCAN", "starting_structure": "a calculated one from the Alexandria database"}, "values": {"sites": {"Sr": {"Vzz_1e21_V_per_m2": -1.54, "asymmetry": 0.31, "isotope": "87Sr", "quadrupole_coupling_size_MHz": 11.3, "highest_NQR_line_MHz": 1.88}, "Ir1": {"Vzz_1e21_V_per_m2": -2.7, "asymmetry": 0.0, "Vzz_axis": "along c", "isotope": "191Ir", "quadrupole_coupling_size_MHz": 53.2, "highest_NQR_line_MHz": 26.6}, "Ir2": {"Vzz_1e21_V_per_m2": -5.94, "asymmetry": 0.02, "Vzz_axis": "along c (towards a neighbouring Sb)", "isotope": "191Ir", "quadrupole_coupling_size_MHz": 117, "highest_NQR_line_MHz": 58.6}, "Ag": {"Vzz_1e21_V_per_m2": 2.11, "asymmetry": 0.0}, "Sb1": {"Vzz_1e21_V_per_m2": -12.0, "asymmetry": 0.0, "isotope": "121Sb", "quadrupole_coupling_size_MHz": 157, "highest_NQR_line_MHz": 47.2}, "Sb2": {"Vzz_1e21_V_per_m2": -11.6, "asymmetry": 0.0, "isotope": "121Sb", "quadrupole_coupling_size_MHz": 153, "highest_NQR_line_MHz": 45.8}, "Sb3": {"Vzz_1e21_V_per_m2": 0.9, "asymmetry": 0.32, "isotope": "121Sb", "quadrupole_coupling_size_MHz": 11.8, "highest_NQR_line_MHz": 3.46}}}, "ground_state": {"method": "r²SCAN", "program": "dft", "energy_above_hull_meV_per_atom": 83, "magnetic_order": "none"}, "notes_on_the_results": {"notes": ["By Löwdin's projections in the DFT code, Ir1's d orbitals hold 8.30 electrons, and dxy + dx²−y² − (dxz + dyz)/2 − dz² is −0.05, with z along the axis of Vzz; Ir2's d orbitals hold 8.25 electrons, and dxy + dx²−y² − (dxz + dyz)/2 − dz² is −0.14, with z along the axis of Vzz. These counts move charge from anions to cations, so they compare only between sites with like neighbours, and to about 0.03 electron. A positive imbalance makes Vzz more positive, but uneven p orbitals, which aren't counted, often outweigh it.", "The gradient at Ir1 and Ir2 is less sure than the known error says.", "At Sr, Ag, Sb1, Sb2 and Sb3, a coarser mesh of k-points may change the gradient by up to a quarter, or by 0.04 × 10²¹ V/m² where it is small."]}, "run_times": {"this_property": ["r²SCAN single point with electric field gradients (10 atoms, 1,690 k-points): 4.8 min on 4 vCPUs (Intel Xeon).", "r²SCAN single point with electric field gradients on a coarser k-mesh as a check (10 atoms, 784 k-points): 80 s on 4 vCPUs (Intel Xeon).", "r²SCAN single point (10 atoms, 384 k-points): 40 s on 4 vCPUs (AMD EPYC).", "Together these used 27 vCPU-minutes."]}}